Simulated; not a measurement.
{"formula": "Cu3SbSe4", "space_group": "I-42m", "property": "surface energy and work function", "of": {"face": "(1 1 0)", "terminations": ["Se, with 2 Cu at 0.13 Å beneath it as cut", "CuSbSe2, with Se at 1.88 Å beneath it as cut"]}, "method": {"name": "r²SCAN on a slab", "program": "dft", "known_error": "In our r²SCAN tests, work functions were 0.2 eV too low on average and up to 0.7 (37 faces of 16 crystals), and five elements' mean surface energies within 21% of measurement; compounds' are untested."}, "notes": ["The surface stress is rough: in our test on one face of a metal, it went from 0.8 to 1.9 N/m with the mesh and the thickness.", "The cut breaks 6.6 Cu–Se (2.40 to 2.41 Å) and 2.2 Sb–Se (2.61 Å) bonds per nm², for the two new faces together.", "The slab's two sides differ, so its energy and stress are their means, and any pair of numbers is in the order of the terminations.", "The slab is bare and stoichiometric. A learned potential (PET-OMat) chose its cut and starting positions, from which r²SCAN relaxed it, with its middle held. A reconstruction may have been missed, and no other thickness was tried.", "The values leave out spin–orbit coupling.", "The remaining notes are on the crystal's structure and ground state.", "r²SCAN puts Cu's and Ag's filled d levels too high, so such a compound's gap is typically 0.6 to 1.1 eV too narrow, and can close."], "caution": "Some of these results are doubtful; see the notes after them.", "values": {"mean_surface_energy_J_per_m2": 0.31, "work_function_eV": [5.39, 5.27], "mean_tensile_surface_stress_averaged_over_directions_N_per_m": 0.6, "outer_atoms_move_out_from_slab_middle_A": [{"Se": -0.04}, {"Sb": 0.17, "Se": 0.03, "Cu": -0.56}]}, "structure": {"cell": {"a": 5.664, "c": 11.286}, "sites": [["Cu", "2a", 0, 0, 0], ["Cu", "4d", 0, 0.5, 0.25], ["Sb", "2b", 0, 0, 0.5], ["Se", "8i", 0.2343, 0.2343, 0.1337]], "relaxed_in": "r²SCAN", "starting_structure": "a measured one from the Crystallography Open Database", "slab": {"atoms": 24, "thickness_A": 12.0, "surface_cell": {"a": 6.92, "b": 6.92, "gamma": 109.3}}}, "ground_state": {"method": "r²SCAN", "program": "dft", "energy_above_hull_meV_per_atom": 0, "magnetic_order": "none"}, "notes_on_the_results": {"notes": ["The atoms of so soft a crystal can stay where the learned potential left them, with forces under the limit, so the outer atoms' moves are unsure.", "Another cut of this face gives 0.36 J/m², as the mean of its two sides.", "The remaining notes are on the crystal's structure and ground state.", "Learned potentials relaxed some other structures of this formula and put them higher, and DFT didn't calculate them, so one may still be lower."]}, "run_times": {"this_property": ["The learned potential PET-OMat, first guess at the structure, which DFT may not use (8 atoms): 11 s on 4 vCPUs (Intel Xeon).", "The learned potential PET-OMat, screening and relaxations of candidate slabs, 3 runs (at most 112 atoms): from 61 s (1 face) to 5.4 min (12 faces) on 16 vCPUs (AMD EPYC), summing to 7.6 min.", "r²SCAN relaxation in a fixed cell, 4 runs (cell with vacuum): from 5.1 min (24 atoms, 49 k-points, 5 steps) to 61 min (48 atoms, 18 k-points, 14 steps) on 16 vCPUs (AMD EPYC), summing to 87 min.", "r²SCAN single point, 6 runs: from 60 s (24 atoms, 64 k-points, cell with vacuum) to 17 min (48 atoms, 40 k-points, cell with vacuum) on 16 vCPUs, summing to 34 min.", "r²SCAN single point, 2 runs (8 atoms): 3.2 min (1,200 k-points) and 3.2 min (1,088 k-points) on 4 vCPUs (Intel Xeon).", "Together these used 35 vCPU-hours.", "These runs were for 4 cuts of its faces together."]}}